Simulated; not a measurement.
{"formula": "Ir2Ge5", "space_group": "C2/c", "property": "Mössbauer parameters", "of": {"nucleus": "193Ir"}, "method": {"name": "r²SCAN", "program": "dft", "known_error": "These runs use's own PAW data, which differ from the ground state's."}, "notes": ["Spin–orbit coupling is left out, which can move the gradients at and beside Ir. In our tests it moved some heavy elements' by next to nothing, and Bi's in Bi₂Se₃ by over half."], "structure": {"cell": {"a": 12.724, "b": 6.279, "c": 6.107, "beta": 104.12}, "sites": [["Ir", "8f", 0.1105, 0.2376, 0.1028], ["Ge", "4e", 0, 0.9473, 0.25], ["Ge", "8f", 0.0907, 0.385, 0.4752], ["Ge", "8f", 0.1997, 0.1323, 0.7677]], "relaxed_in": "r²SCAN", "starting_structure": "a calculated one from the Alexandria database"}, "values": {"sites": {"Ir": {"isomer_shift_mm_per_s": 0.14, "quadrupole_splitting_mm_per_s": 3.02, "Vzz_1e21_V_per_m2": 18.5, "asymmetry": 0.6, "Vzz_axis": "at 36° to its shortest bond (to Ge)"}}}, "ground_state": {"method": "r²SCAN", "program": "dft", "energy_above_hull_meV_per_atom": 80, "magnetic_order": "none"}, "notes_on_the_results": {"notes": ["The parameters are for atoms at rest. Velocities are for the γ ray of 73 keV. The splitting has the sign of eQVzz, for the ground level's tabulated quadrupole moment Q of +751 mb (Stone, IAEA, INDC(NDS)-0833, 2021).", "By Löwdin's projections in the DFT code, Ir's d orbitals hold 8.05 electrons, and dxy + dx²−y² − (dxz + dyz)/2 − dz² is +0.07, with z along the axis of Vzz. These counts move charge from anions to cations, so they compare only between sites with like neighbours, and to about 0.03 electron. A positive imbalance makes Vzz more positive, but uneven p orbitals, which aren't counted, often outweigh it.", "The isomer shift is against Ir metal, from the density at the nucleus by a straight line that is fitted to the measured shifts of 7 sites. So few sites make the known error itself unsure, and five of them are complex ions, which we calculated in salts of our own choice."]}, "run_times": {"this_property": ["r²SCAN single point with electric field gradients (14 atoms, 864 k-points): 94 s on 16 vCPUs (Intel Xeon).", "r²SCAN single point with electric field gradients on a coarser k-mesh as a check (14 atoms, 384 k-points): 78 s on 4 vCPUs (Intel Xeon).", "r²SCAN single point (14 atoms, 384 k-points): 23 s on 16 vCPUs (AMD EPYC).", "Together these used 36 vCPU-minutes."]}}